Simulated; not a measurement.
{"formula": "Ba4RhAu", "space_group": "P2_1/c", "property": "orbital make-up of the electronic states", "method": {"name": "r²SCAN, with Löwdin's projections of the states", "program": "our DFT code", "known_error": "In our tests on 61 crystals, our DFT code and VASP agreed within 0.05 eV on a centre and 1 point on a share nine times in ten, but another choice of orbitals often changes a share by 10 to 60% of itself, and typically moves a centre by 0.1 eV, or by 0.3 for an early metal's d and 0.7 for a metal's p."}, "notes": ["Our DFT code projects the states on free atoms' orbitals, made orthogonal by Löwdin's method, and our own script averages over energy, so counts and shares are approximate.", "A shell's centre is the mean energy of the middle 80% of its filled states, over all its element's atoms, and its marks are the means around their 10% and 90% points. Its count includes its share of the bonds, so a formally empty shell has one too.", "Energies are from the Fermi level, and states are counted down to −12 eV, or −17 for Ba 5p. A shell may have gaps between its marks, so its centre is a mean and needn't be a level. Weight in a distant band can pull a mark far out, and the centre too.", "Densities of states are of both spins, and are converged to about 5%, except beside narrow peaks and in dips. Those at the Fermi level are averaged over about 0.1 eV, so beside a steep edge they take in its tail.", "The rest of the states lies in shells that aren't named, such as most elements' outer s, or in no orbital, as between the atoms. Most metals' empty p shells aren't projected on, so their neighbours' counts and shares take in part of that weight.", "The empty d shell of Ba is projected on for the shares, and not for the counts.", "The d shell of Ba is wide enough to take in part of the neighbours' states, so its weight at the Fermi level can be too high.", "These states are calculated without spin–orbit coupling, which would split Au 5d and Ba 5p."], "values": {"filled_shells": {"Ba 5p": {"electrons_per_atom": 6.0, "centre_eV": -14.13, "lower_mark_eV": -14.4, "upper_mark_eV": -13.9}, "Rh 4d": {"electrons_per_atom": 9.1, "centre_eV": -1.68, "lower_mark_eV": -1.9, "upper_mark_eV": -1.4}, "Au 5d": {"electrons_per_atom": 9.8, "centre_eV": -4.76, "lower_mark_eV": -4.9, "upper_mark_eV": -4.7}}, "states_at_the_fermi_level_per_eV_per_atom": 0.39, "mean_states_per_eV_per_atom_in_ranges_from_the_fermi_level": {"−1.5 to 0 eV": 0.7, "−0.3 to 0 eV": 0.47, "0 to 0.3 eV": 0.42, "0 to 1.5 eV": 1.15}, "shares_at_the_fermi_level_percent": {"Ba 5d": 62, "Rh 4d": 4, "Au 5d": 1, "the rest": 33}, "states_at_the_fermi_level_per_eV_per_atom_of_its_element": {"Ba 5d": 0.37, "Rh 4d": 0.093, "Au 5d": 0.014}}, "structure": {"cell": {"a": 8.868, "b": 7.575, "c": 8.877, "beta": 115.7}, "sites": [["Ba", "4e", 0.139, 0.2176, 0.3352], ["Ba", "4e", 0.3325, 0.6854, 0.6338], ["Rh", "2a", 0, 0, 0], ["Au", "2d", 0.5, 0, 0.5]], "relaxed_in": "r²SCAN", "starting_structure": "a calculated one from the Alexandria database"}, "ground_state": {"method": "r²SCAN", "program": "our DFT code", "energy_above_hull_meV_per_atom": 0, "magnetic_order": "none"}, "notes_on_the_results": {"notes": ["Within 1.5 eV of the Fermi level the density of states, per eV and atom and averaged over about 0.1 eV, is highest (2.40) at the lower end of that range. Within 1.5 eV of the Fermi level it is lowest (0.29) at −0.95 eV."]}, "run_times": {"this_property": ["Our DFT code, r²SCAN single point with density of states, 2 runs (12 atoms, 5×5×5 k-mesh, 9×9×9 k-mesh for the density of states): 76 to 92 s each on 16 vCPUs (AMD EPYC).", "Of these, the runs added for the analysis of the shells (methods run: r²SCAN) used 20 vCPU-minutes.", "Of these, the runs added for the analysis of the Fermi level (methods run: r²SCAN) used 25 vCPU-minutes.", "A calculation may also rest on runs that weren't added for it."]}}